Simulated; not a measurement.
{"formula": "Ce(HCO2)3", "space_group": "R3m", "property": "band gap", "method": {"name": "HSE06, without phonons or spin–orbit coupling", "program": "dft", "known_error": "We have no test on such magnets, and in our tests on 44 magnetic insulators of 3d metals HSE06 missed the measured gap by 0.7 eV on average."}, "notes": ["The least direct gap is taken within one spin.", "HSE06's band edges were sought on its k-mesh, at points where the ground state's bands lie at or near their edges, and where its own levels pointed to a narrower gap. So a place that symmetry doesn't fix is usually taken from those bands, and is only rough.", "Coordinates of k are in the reciprocal axes of the conventional cell.", "The remaining notes are on the crystal's structure and ground state.", "r²SCAN+U can choose the wrong magnetic order, or give one to a crystal that really has none."], "caution": "The crystal's structure or ground state is in some doubt; see the notes after the results.", "values": {"band_gap_eV": 4.33, "gap_type": "indirect", "valence_top_at": "near zone-boundary point k = (1, 0, 0)", "conduction_bottom_at": "zone-boundary point k = (0, 1, 0.5)", "least_direct_gap_eV": 4.4, "least_direct_gap_at": "zone-boundary point k = (0, 1, 0.5)", "sizes_of_the_largest_moments_within_atomic_spheres_μB": {"Ce": 0.95}}, "structure": {"cell": {"a": 10.676, "c": 4.128}, "sites": [["Ce", "3a", 0, 0, 0], ["H", "9b", 0.1617, 0.8383, 0.461], ["C", "9b", 0.1804, 0.8196, 0.2085], ["O", "9b", 0.1345, 0.8655, 0.9859], ["O", "9b", 0.2482, 0.7518, 0.1637]], "relaxed_in": "r²SCAN+U (U = 1 eV on Ce)", "starting_structure": "a measured one from the Crystallography Open Database"}, "ground_state": {"method": "r²SCAN+U", "program": "dft", "energy_above_hull_meV_per_atom": 121, "band_gap_eV": 1.93, "magnetic_order": "ferromagnetic", "kind_of_order_is_decided_in_this_method": false}, "notes_on_the_results": {"notes": ["Both edges belong to the majority spin.", "The remaining notes are on the crystal's structure and ground state.", "The magnetic order is undecided, since the lowest states are too close to rank with confidence.", "The gap depends on the order: in r²SCAN+U and on the same k-points, another state, with opposed spins and no net moment, has a gap that is 0.07 eV wider."]}, "run_times": {"this_property": ["HSE06 single point with band energies (13 atoms, 54 k-points, bands at 3 k-points, spin-polarised): 78 s on 16 vCPUs (AMD EPYC)."]}}